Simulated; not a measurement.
{"formula": "Mn4Ta2O9", "space_group": "P-3c1", "property": "Bader charges", "method": {"name": "r²SCAN+U (U = 1.7 eV on Mn), with Bader's analysis of the density", "program": "our DFT code", "known_error": "In our tests on over 100 crystals, our DFT code's and VASP's mean charges of an element differed by 0.01 e in the median, and by about 0.3 e at most, in perchlorates, where our DFT code's match a calculation with all the electrons."}, "notes": ["Sites are numbered by element in the order of the structure's list, and are given only where an element's atoms differ by 0.05 e or more.", "A Bader charge is not an oxidation state: in a salt it's usually smaller, and in an alloy it also counts how the atoms share the space.", "Our own script averages the atoms' charges, and gives any maximum of the density on a bond between two like atoms of a non-metal or metalloid to those atoms.", "The values leave out spin–orbit coupling.", "The remaining notes are on the crystal's structure and ground state.", "In our tests on oxides of divalent Mn or Ni, the gap in r²SCAN with a U was mostly too narrow, by up to 1.8 eV.", "r²SCAN+U can choose the wrong magnetic order, or give one to a crystal that really has none."], "values": {"mean_charges_e": {"Mn": 1.55, "Ta": 2.95, "O": -1.35}, "charges_of_unlike_sites_e": {"O1": -1.38, "O2": -1.33}, "mean_basin_volumes_Å3": {"Mn": 10.1, "Ta": 9.3, "O": 13.0}}, "structure": {"cell": {"a": 5.324, "c": 14.351}, "sites": [["Mn", "4d", "1/3", "2/3", 0.0185], ["Mn", "4d", "1/3", "2/3", 0.3036], ["Ta", "4c", 0, 0, 0.1432], ["O", "6f", 0.2769, 0, 0.25], ["O", "12g", 0.0274, 0.3353, 0.9139]], "relaxed_in": "r²SCAN+U (U = 1.7 eV on Mn)", "starting_structure": "a calculated one from the Materials Project"}, "ground_state": {"method": "r²SCAN+U", "program": "our DFT code", "energy_above_hull_meV_per_atom": 0, "magnetic_order": "antiferromagnetic"}, "run_times": {"this_property": ["Our DFT code, r²SCAN+U single point with Bader charges (30 atoms, 144 k-points, spin-polarised): 49 s on 16 vCPUs (AMD EPYC)."]}}